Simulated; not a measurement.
{"fragment": "Ru(CO)4", "formula": "RuC4O4", "covered_by": "Al*, 16 in the cell, or 14.9 a nm²", "face": "RuAl(100)", "about": "Part of a network of reactions for the thermal atomic layer deposition of RuAl on itself. The slab was cut from the crystal at rev-vdW-DF2's lattice (a = 2.993 Å), and is 8.8 Å thick, with its lowest 57% of atoms held and Al outermost. In rev-vdW-DF2 it had the lowest surface energy of 8 endings of 5 low-index faces that aren't polar, each in its smallest cell, at chemical potentials midway between those of the film's equilibria with its two neighbouring solids. In rev-vdW-DF2's tests of this slab with Cl, CO and an adatom, a finer k-mesh than the energies' moved an energy of adsorption by up to 0.02 eV (0.9%), a wider cell (where the site was the same) by 0.02 eV (0.9%), and more held layers by 0.02 eV (1.2%), where the percentages are of those energies' mean size.", "method": "Plane-wave PAW DFT in our DFT code. rev-vdW-DF2 made the structures and vibrations, from starts that learned potentials proposed, and r²SCAN+rVV10, optB88-vdW and RPBE are single points on those structures. optB88-vdW is close kin to rev-vdW-DF2, so their agreement shows little. RPBE has no dispersion, so it binds large fragments too weakly, to the slab and to each other. A star marks what is adsorbed. Energies are electronic, with no zero-point energy unless they say so. PET-MAD ran with D3 dispersion. The slab is Al48Ru36, with its lowest 48 atoms held, in a cell of 1.07 nm² by 30 Å, with a dipole correction. Its k-mesh is 2×2 shifted for structures and 3×3 for energies, which are extrapolated from a Gaussian smearing of 0.2 eV. Each energy had a search for lower electronic states. rev-vdW-DF2's also tested for a magnet, and the other methods have spin only where it found one. In a bond or a structure the slab's atoms are marked (s) and the layer's (l), and z is from the slab's highest atom under the layer alone. Atoms count as bonded within 1.22 times the sum of their covalent radii plus 0.1 Å, and hollows of different stacking aren't told apart. Wavenumbers are with the slab held still, so by the reduced mass the stretch of a bond to one of its atoms is too low, by up to about half where that atom is much the lighter. The layer is held still too, so the stretch of a heavy atom's bond to one of its light atoms can be several times too low. The layer serves as the surface. Its atoms stay near their places in the lowest arrangement found in which all touch the slab, and none of the slab's moves by over about 1.8 Å. Each energy is taken against that layer alone. Whatever the equation names is added to the whole layer. Whether such a layer would form, or last at a process's temperature, isn't tested here.", "the_layer_alone_in_rev-vdW-DF2": {"copies_by_their_bonds": {"Al to 4 Al and 1 Ru": 8, "Al to 4 Al": 4, "no bond to the slab": 4}, "contacts_of_bonding_length_between_copies": {"Al–Al": 40}}, "known_errors": ["Against 9 binding energies of H, O and small molecules on Ru, Rh and Ir, derived from measurements, the mean absolute error was 0.33 eV (29% of the mean size) in rev-vdW-DF2, 0.49 (43%) in r²SCAN+rVV10, 0.33 (29%) in optB88-vdW and 0.29 (25%) in RPBE. In rev-vdW-DF2, all of them were too strong. RPBE's error is mostly that of NH₃ and two alkanes, which it binds too weakly or not at all. In rev-vdW-DF2, 7 differences between them of over 0.2 eV (0.61 on average) were 25% off, and 100% had the right sign. So rev-vdW-DF2 missed our pass mark (0.2 eV and 25%, with differences under 50% off and 85% right in sign). Trends between faces are barely tested. No measured case had a halogen, a precursor or a large ligand, or was on Mo or a compound.", "In all 26 whole reactions that were checked against tabulated enthalpies (of metal halides, carbonyls and RuO₄), all four methods put the way from the gaseous precursor to the film too far uphill, by a mean 1.6 to 1.9 eV a molecule (47% to 57% of the mean size). Their spread doesn't show this error, and how it's shared among the steps is unknown.", "That check is of clean faces. Among spectators only two values were checked, water's binding among O on Ru and CO's barrier to burning among O on Rh (with 0.44 of a layer, against the measured 0.5), and the mean absolute error was 0.18 eV (20% of the mean size) in rev-vdW-DF2, 0.33 (37%) in r²SCAN+rVV10, 0.18 (21%) in optB88-vdW and 0.27 (30%) in RPBE. These are too few for a pass.", "A lower arrangement may exist. A fragment that is no step's reactant has seldom had such a start.", "Of 161 random states and tops on covered faces, a search twice as long from another seed found one lower by over 0.1 eV for 29 (18%), by 1.12 eV at most, and only a higher one for 25. It found one for 1 of the 2 that had none.", "In 14 random cases with no spin in the narrower cells, VASP's r²SCAN+rVV10 gave the saddles' heights over their two ends within 0.008 eV of this program's on average (1.0% of their mean size), and 0.04 eV at worst."], "search": "The learned potential PET-MAD relaxed 112 starts, and then 96 changes to the lowest. The starts brought the free molecule down onto the layer, and as that could bond its centre to the surface, 72 more were docked. Another learned potential relaxed the lowest again, with more starts. DFT relaxed 3 of the proposed structures.", "reaction": "Ru(CO)4(g) → Ru(CO)4*", "its_energy_eV": {"covered": {"rev-vdW-DF2": -3.19, "r²SCAN+rVV10": -3.83, "optB88-vdW": -3.23, "RPBE": -1.44, "range": "2.39 eV, 82% of their mean size (0.64 eV without RPBE)", "signs": "agree"}}, "in_rev-vdW-DF2": {"bonded": "Ru to 3 Al; C to 3 Al; O to 2 Al", "bonds_to_the_slab_Å": {"Ru1–Al(l)": [2.6, 2.62, 2.69], "C6–Al(l)": [1.99, 2.01], "C6–Al(s)": [2.33], "O7–Al(l)": [1.84, 1.9]}, "own_bonds_Å": {"Ru1–C2": 1.89, "C2–O3": 1.16, "Ru1–C4": 1.94, "C4–O5": 1.16, "Ru1–C6": 2.5, "C6–O7": 1.5, "Ru1–C8": 1.93, "C8–O9": 1.15}, "bader_charge_e": -3.79, "bader_charges_e": {"Ru1": -0.25, "C2": 0.85, "O3": -1.11, "C4": 0.89, "O5": -1.13, "C6": -1.45, "O7": -1.42, "C8": 0.94, "O9": -1.11}, "work_function_eV": {"the_layer_alone": 4.3, "with_it": 4.64}, "wavenumbers_cm-1": "37 52 60 69 77 86 94 118 148 231 307 369 379 401 408 427 437 457 489 503 508 534 608 779 1945 1965 2012", "structure_Å": "Ru1 0.00 0.00 4.17; C2 -0.83 1.01 5.54; O3 -1.33 1.56 6.43; C4 1.83 0.45 4.64; O5 2.87 0.74 5.05; C6 0.60 -1.44 2.22; O7 -0.13 -2.72 2.49; C8 -0.19 -1.70 5.06; O9 -0.32 -2.69 5.64; Al(l) -0.39 2.46 3.15; Al(l) -0.17 0.31 1.57; Al(l) -2.41 -0.27 3.23; Al(s) 0.41 -1.72 -0.08; Al(l) 2.53 -1.32 1.79; Al(l) 0.74 -4.12 1.66; Al(l) -1.77 -2.35 1.61"}, "notes": ["So that value says nothing of the layer's effect, and isn't given."], "doubts": ["Some of these results are doubtful; see the notes after them."], "notes_on_the_results": {"doubts": ["The layer itself may not last. In rev-vdW-DF2 a structure of it in which a copy rose out of contact with the slab lay 0.46 eV lower, and was set aside."]}, "run_times": ["a search for a fragment's layers with the learned potential PET-MAD (108 atoms): 731 s on 16 vCPUs (AMD EPYC).", "anneals by molecular dynamics, and relaxations with a learned potential, and not DFT (100 atoms): 118 s on one shared H100.", "relaxations with a learned potential, and not DFT, 2 runs (100 to 109 atoms): 1 to 56 s each on one shared H100.", "rev-vdW-DF2 relaxation of a slab in our DFT code, 8 runs (100 to 109 atoms): 37 to 502 s each on 16 vCPUs (AMD EPYC, Intel Xeon).", "rev-vdW-DF2 single point on a slab in our DFT code, with a search for lower electronic states, 4 runs (100 to 109 atoms): 21 to 1,519 s each on 16 vCPUs (AMD EPYC, Intel Xeon).", "a search for a fragment's poses with the learned potential PET-MAD (109 atoms): 1,824 s on 16 vCPUs (Intel Xeon).", "r²SCAN+rVV10 single point on a slab in our DFT code, with a search for lower electronic states, 2 runs (100 to 109 atoms): 208 to 263 s each on 16 vCPUs (AMD EPYC, Intel Xeon).", "optB88-vdW single point on a slab in our DFT code, with a search for lower electronic states, 2 runs (100 to 109 atoms): 51 to 52 s each on 16 vCPUs (AMD EPYC).", "RPBE single point on a slab in our DFT code, with a search for lower electronic states, 2 runs (100 to 109 atoms): 59 to 75 s each on 16 vCPUs (Intel Xeon).", "rev-vdW-DF2 force constants of an adsorbate by finite differences in our DFT code, 2 runs (109 atoms): 355 to 484 s each on 16 vCPUs (AMD EPYC)."]}